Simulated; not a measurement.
{"material": "A free film of α-PbO₂-type (Pbcn) TiO2 with (001) faces, 4 layers of cations thick, at its crystal's own lattice, bare", "series": ["A free film of α-PbO₂-type (Pbcn) TiO2 with (001) faces, at its crystal's own lattice, bare. What changes is the thickness.", "A free film of a compound in the phase α-PbO₂-type (Pbcn) with (001) faces, 4 layers of cations thick, at its crystal's own lattice, bare. What changes is the compound."], "method": "Plane-wave PAW DFT in VASP 6.6.1, with static nuclei and a 600 eV cutoff, on a neutral periodic film of Ti8O16 with 14 Å of vacuum and a dipole correction. It was cut from the crystal's r²SCAN+rVV10 structure (indexed on a cell of 4.535, 5.497 and 4.885 Å at 90.0°, 90.0° and 90.0°), with a face of 4.535 × 5.497 Å at 90.0°. Energies are on a 2×2 k-mesh that is shifted off Γ. Levels are on a 4×2 one with Γ, which can miss a band's edge, and so are HSE06's energies, as differences from r²SCAN+rVV10's. One-shot HSE06 is HSE06's energy and levels on r²SCAN+rVV10's orbitals, without self-consistency. There is no vibrational energy, substrate or electrode. The learned potential PET-MAD, with an electrostatic term of ours, relaxed 173 arrangements of a face on 1 cut between the layers of cations, with the inside held, and then 10 whole films. It also relaxed 11 starts made from the forms that like films take at another thickness or strain, in a smaller cell or in a like compound. With steps from PET-MAD, r²SCAN+rVV10 relaxed 1 structure. No larger cell was searched, and no other phase unless this film or a like one fell into it. Every atom was free, with no symmetry. The other functionals' values are single points on that structure and on its crystal's. By our own marks, a film keeps its phase if at most a twentieth of its middle layers' bonds break, as few are new, and as vectors they lie within 0.35 Å of the crystal's on average. A bond that moves by over 1.2 Å counts as broken.", "known_errors": ["r²SCAN+rVV10's bare surface energies, as means over Wulff shapes, against 17 measured on oxides, nearly all by calorimetry on powders: 28% off on average (our mark is 25%), and 7 are too large in size; the changes between them are 79% off (mark 50%), and 37 of 49 go the right way. This missed our marks. The measurements disagree too: monoclinic ZrO2 has 3.45 J/m² by its heat of solution (Radha et al., 2009), and 1.93 by that of adsorbing water (Drazin and Castro, 2015).", "r²SCAN+rVV10's shifts of the outer atoms, against 18 from diffraction on TiO2, Al2O3, MgO and ZnO: 64% off on average (our mark is 40%), and 12 are too large in size; 16 of 18 have the right sign. This missed our marks.", "The crystals' ionisation energies in HSE06, one-shot or self-consistent, against 9 from photoemission on oxides and GaN: 7% off on average (our mark is 10%), and 3 are too large in size; the changes between them are 71% off (mark 50%), and 24 of 27 go the right way. This missed our marks.", "A search with twice the effort, from another seed, found a lower form, by over 0.02 J/m², in 0 of 40 bare films that keep their phase. The largest gain was 0.00 J/m², or 0% of their mean surface energy.", "The records give the forms so found, but a film with no such start may have missed as much.", "In PBEsol, Quantum ESPRESSO's energies for each area differ from VASP's by 1.1% on average, in 82 of our bare films.", "On average over the 83 of our bare TiO2 films that had both, one-shot HSE06 differs from self-consistent HSE06 by 1.2% in the energy for each area, -0.04 eV (-0.4%) in the ionisation energy and +0.40 eV (+10.1%) in the gap.", "All these functionals put the anatase, brookite and α-PbO₂-type crystals under rutile, but calorimetry has the first two 27 and 7 meV per cation over it (Ranade et al., 2002), so comparisons of TiO2's phases are biased against rutile."], "thickness_at_the_crystal's_density_nm": 0.98, "r²SCAN+rVV10_phase": "Of the 36 bonds that its middle has as cut, it has broken 0, and it has made 0 new. As vectors they lie 0.22 Å from the crystal's. The coordination there is 5.4. So it keeps its phase.", "energies": {"about": "The film's energy over that of its crystal, for the area of its two faces, so it's their mean.", "surface_energy_J_per_m2": {"r²SCAN+rVV10": 1.511, "r²SCAN": 1.276, "PBEsol": 1.165, "LDA": 1.411, "one-shot HSE06": 1.124, "HSE06": 1.132, "spread_as_percent_of_the_main_value": 26}, "the_compound's_usual_phase": "rutile (P4₂/mnm)", "the_film's_energy_over_that_phase's_crystal_meV_per_cation": {"r²SCAN+rVV10": 561.1, "r²SCAN": 476.8, "PBEsol": 430.2, "LDA": 520.7, "one-shot HSE06": 428.6, "HSE06": 433.6}, "its_own_crystal's_part_of_that_meV_per_cation": {"r²SCAN+rVV10": -26.6, "r²SCAN": -19.5, "PBEsol": -23.0, "LDA": -28.2, "one-shot HSE06": -8.7, "HSE06": -6.7}}, "r²SCAN+rVV10_stress": {"about": "The film's stress beyond its crystal's, as the mean of its two faces. It's positive where a face would shrink, and x is along the cell's first axis.", "surface_stress_N_per_m": {"xx": 0.25, "yy": 0.32, "xy": 0.01}}, "levels_eV": {"the_top's_vacuum_over_the_bottom's": {"r²SCAN+rVV10": 0.0, "r²SCAN": 0.0, "PBEsol": 0.0, "LDA": 0.0, "HSE06": 0.0}, "about_the_edges": "Against the vacuum beside each face. The film's own edges are its last filled and first empty levels, wherever in the film they lie. The crystal's edges are those of the bulk, placed by the mean potential at the middle layers' cations, so they leave out surface states and confinement.", "the_film's_own_edges": {"r²SCAN+rVV10": {"top": {"ionisation_energy": 7.3, "electron_affinity": 4.35}, "bottom": {"ionisation_energy": 7.3, "electron_affinity": 4.35}, "gap": 2.95}, "one-shot HSE06": {"top": {"ionisation_energy": 8.0, "electron_affinity": 3.46}, "bottom": {"ionisation_energy": 8.0, "electron_affinity": 3.46}, "gap": 4.54}, "HSE06": {"top": {"ionisation_energy": 8.03, "electron_affinity": 3.89}, "bottom": {"ionisation_energy": 8.03, "electron_affinity": 3.89}, "gap": 4.14}}, "the_crystal's_edges": {"r²SCAN+rVV10": {"top": {"ionisation_energy": 7.47, "electron_affinity": 4.42}, "bottom": {"ionisation_energy": 7.47, "electron_affinity": 4.42}, "gap": 3.05}, "one-shot HSE06": {"top": {"ionisation_energy": 8.13, "electron_affinity": 3.54}, "bottom": {"ionisation_energy": 8.13, "electron_affinity": 3.54}, "gap": 4.59}, "HSE06": {"top": {"ionisation_energy": 8.17, "electron_affinity": 3.97}, "bottom": {"ionisation_energy": 8.17, "electron_affinity": 3.97}, "gap": 4.2}}}, "r²SCAN+rVV10_structure": {"about": "Coordinations are Hoppe's effective ones, with their weighted bond lengths. An anion's charge is Bader's, with its hydrogens'. A face's anions are those down to 1.2 Å under its outer layer of cations.", "space_group_within_0.05_A": "P2_1/c", "its_cut_leaves_two_like_faces": true, "the_crystal": {"coordination": 5.6, "bond_A": 1.941, "bader_charge_e": 2.35, "anions": ["8 O on 3 cations at 1.97 Å, -1.18 e"]}, "layers_of_cations_from_the_top": {"coordination": [4.2, 5.4, 5.4, 4.2], "bond_A": [1.872, 1.931, 1.931, 1.872], "bader_charge_e": [2.29, 2.34, 2.34, 2.29]}, "spacings_between_them_A": [2.352, 2.536, 2.352], "their_changes_from_the_crystal's_percent": [-3.7, 3.8, -3.7], "each_face's_anions_and_any_foreign_ones_inside": {"top": ["2 O on 2 cations at 1.83 Å, -1.09 e", "2 O on 3 cations at 2.01 Å, -1.21 e"], "bottom": ["2 O on 2 cations at 1.83 Å, -1.09 e", "2 O on 3 cations at 2.01 Å, -1.21 e"]}, "cell_A": [[4.535, 0.0, 0.0], [0.0, 5.497, 0.0], [0.0, 0.0, 22.9]], "fractional_positions": {"O": "0.2341 0.5843 0.6947; 0.2657 0.0842 0.6945; 0.7810 0.1204 0.6273; 0.7187 0.6204 0.6273; 0.2669 0.3703 0.5877; 0.2322 0.8701 0.5877; 0.7255 0.3817 0.5175; 0.7737 0.8817 0.5174; 0.2257 0.1176 0.4826; 0.2739 0.6176 0.4825; 0.7671 0.1291 0.4123; 0.7325 0.6290 0.4123; 0.2806 0.3788 0.3727; 0.2184 0.8789 0.3727; 0.7339 0.9150 0.3055; 0.7650 0.4149 0.3053", "Ti": "0.4432 0.3367 0.6581; 0.0564 0.8363 0.6581; 0.9647 0.1628 0.5554; 0.5347 0.6629 0.5553; 0.4646 0.3364 0.4447; 0.0347 0.8364 0.4446; 0.9431 0.1632 0.3420; 0.5562 0.6628 0.3419"}}, "run_times": ["a crystal's r²SCAN+rVV10 relaxation in VASP, with steps from PET-MAD, 2 runs (12 to 24 atoms): 394 to 976 s each on 16 vCPUs (AMD EPYC, Intel Xeon).", "a search of the faces with the learned potential PET-MAD, 2 runs (24 atoms): 84 to 147 s each on 16 vCPUs (Intel Xeon).", "a film's r²SCAN+rVV10 relaxation in VASP, with steps from PET-MAD (24 atoms): 487 s on 16 vCPUs (AMD EPYC).", "relaxations with the learned potential PET-MAD, 2 runs (24 atoms): 39 to 51 s each on 8 vCPUs (AMD EPYC).", "a film's single points in VASP, in r²SCAN+rVV10, r²SCAN, PBEsol and the LDA, with Bader's charges by critic2 (24 atoms): 405 s on 16 vCPUs (AMD EPYC).", "a film's one-shot HSE06 single point in VASP, after one in r²SCAN+rVV10 (24 atoms): 325 s on 16 vCPUs (Intel Xeon).", "a film's HSE06 single point in VASP, after one in r²SCAN+rVV10 (24 atoms): 2,053 s on 32 vCPUs (Intel Xeon).", "a crystal's single points in VASP, in r²SCAN+rVV10, r²SCAN, PBEsol and the LDA, with Bader's charges by critic2, 2 runs (6 to 12 atoms): 170 to 211 s each on 8 vCPUs (AMD EPYC).", "a crystal's one-shot HSE06 single point in VASP, after one in r²SCAN+rVV10, 2 runs (6 to 12 atoms): 256 to 351 s each on 8 vCPUs (AMD EPYC).", "a crystal's HSE06 single point in VASP, after one in r²SCAN+rVV10, 3 runs (6 to 12 atoms): 2,179 to 2,977 s each on 32 vCPUs (AMD EPYC, Intel Xeon).", "a crystal's single points in VASP, in r²SCAN+rVV10, r²SCAN, PBEsol and the LDA, with Bader's charges by critic2 (12 atoms): 270 s on 16 vCPUs (AMD EPYC).", "a crystal's one-shot HSE06 single point in VASP, after one in r²SCAN+rVV10 (12 atoms): 201 s on 16 vCPUs (Intel Xeon).", "a crystal's r²SCAN+rVV10 relaxation in VASP, with steps from PET-MAD, 2 runs (6 atoms): 218 to 370 s each on 8 vCPUs (AMD EPYC, Intel Xeon)."]}